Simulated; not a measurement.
{"formula": "YbCuSb", "space_group": "P6_3/mmc", "property": "optical response and colour of a metal", "method": {"name": "r²SCAN", "program": "dft", "known_error": "In our tests on 21 metals, its reflectance near 633 nm missed the measured one by 4 percentage points in the median, but by 19 to 28 in copper, TiN and AuAl₂, and in an earlier test by 38 in VN."}, "notes": ["The spectrum is that of independent particles, without local fields or spin–orbit coupling. The free electrons' damping isn't calculated, but taken as 0.1 eV. The transitions between bands are smeared by 0.1 eV, and their lifetimes, which would smooth peaks and dips, are left out.", "A reflectance is a flat surface's at normal incidence, and the colour is that of its mirror reflection in daylight. They and ε are means over polarisations. The film is free-standing and has that mean ε, and the sunlight is AM1.5G. The sphere is far smaller than the wavelength, and a value for a range is a mean over photon energy.", "r²SCAN puts the filled d bands of Cu too high, so any transitions from them begin too low, in a true metal by some tenths of an eV. Correlation, which makes the electrons of a narrow f band heavier, is left out, so the real plasma energies are probably lower. r²SCAN misplaces the f levels of Yb, so the transitions from or to them are unreliable.", "The lowest plasmon is taken as the first energy at which ε₁ rises through zero with an ε₂ under 2, or under 5 if that zero is sharp. The strongest peak of energy loss can lie far higher. Over 8 eV ε₁ often grazes zero, so the plasmon can be many eV wide, and another zero could have counted. Its energy hasn't been tested against measurement.", "The remaining notes are on the crystal's structure and ground state.", "r²SCAN binds trivalent Yb too weakly, by about 0.6 eV for each Yb atom beyond its usual error, and divalent YbCl₂ by 0.4, in our tests against measurement."], "caution": "The crystal's structure or ground state is in some doubt; see the notes after the results.", "structure": {"cell": {"a": 4.425, "c": 7.892}, "sites": [["Yb", "2a", 0, 0, 0], ["Cu", "2c", "1/3", "2/3", 0.25], ["Sb", "2d", "1/3", "2/3", 0.75]], "relaxed_in": "r²SCAN", "starting_structure": "a calculated one from the Materials Project"}, "values": {"unscreened_plasma_energy_of_free_electrons_eV": 2.02, "least_unscreened_plasma_energy_over_polarisations_eV": 1.02, "polarisation_of_plasmon_and_onset": "across c", "lowest_plasmon_eV": 13.6, "interband_onset_eV": null, "reflectance_percent": {"450 nm": 52, "550 nm": 54, "633 nm": 49, "650 nm": 47}, "permittivity_at_633_nm": {"ε1": 22, "ε2": 19}, "interband_ε2": {"0.5 eV": 19, "0.75 eV": 18, "1 eV": 13, "1.25 eV": 5.2, "1.5 eV": 4.1, "2 eV": 21, "3 eV": 12, "5 eV": 7.9}, "colour_CIELAB": {"L*": 78, "a*": -4, "b*": 1, "C*": 4}, "sunlight_absorbed_by_an_opaque_piece_percent": 56, "daylight_through_a_10_nm_film_percent": 19, "width_of_hyperbolic_range_eV": 0.0, "absorption_of_a_small_sphere_in_water_um2_per_um3": {"400 to 700 nm": 12, "700 to 1350 nm": 4.1}, "mean_interband_ε2_from_800_to_2500_nm": 12}, "ground_state": {"method": "r²SCAN", "program": "dft", "energy_above_hull_meV_per_atom": 0, "magnetic_order": "none"}, "notes_on_the_results": {"notes": ["The free electrons' plasma energy is 2.02 eV (2.4 across c and 1.0 along c). The plasmon is given for light polarised across c, where the crystal conducts best. That polarisation's ε₁ first rises through zero at 0.61 eV, but with an ε₂ of 21 that is too damped to count as a plasmon. The lowest zero that is sharp, or has little loss, is the plasmon at 13.60 eV.", "Up to 8 eV, the mean ε₂ of the transitions between bands has local peaks of 24 at 2.2 eV and 7.1 at 6.2 eV. For light polarised across c, the ε₂ of the transitions between bands is already over 1 at 0.3 eV, the lowest energy that is looked at, so no onset is given. A clear window, in which it stays under 1 just above the plasmon, is looked for only where the plasmon lies under 5 eV.", "At 633 nm, by axis, ε is 21 + 12i across c and 25 + 33i along c. Depending on the polarisation, it reflects 45% across c and 57% along c, a contrast of 12 points.", "Between 0.5 and 5 eV, a small sphere of it in water absorbs with its most prominent peak at 1.10 eV, where its cross-section for each volume is 7.6 μm² per μm³ and ε is 3.3 + 9.6i for the polarisation that absorbs most. By 5 eV that cross-section has risen further, to 61. The sphere's plasmon needs ε₁ near −3.5 and a small ε₂.", "From 4.98 eV to 6.24 eV, ε₁ is negative for one polarisation and positive for another, and that is the widest of several such stretches. But to count as hyperbolic it has to be larger in size than ε₂ in both, and no such range is 0.05 eV wide. Within that stretch it comes nearest at 5.52 eV, where ε is −2.9 + 6.8i across c and 1.7 + 3.7i along c.", "The remaining notes are on the crystal's structure and ground state.", "r²SCAN puts ytterbium's filled 4f states too high, which often closes a gap. In that functional the crystal's electrons nearly fill whole bands, so the real one may well be a semiconductor.", "Spin–orbit coupling takes the ground state's density of states at the Fermi level from 0.25 to 1.57 per eV per atom. So large a change may come from a sharp peak, and is then unreliable."]}, "run_times": {"this_property": ["r²SCAN single point with independent-particle optics (6 atoms, 600 k-points, 49 empty bands): 24 min on 4 vCPUs (AMD EPYC)."]}}